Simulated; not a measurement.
{"formula": "TlCuNpS3", "space_group": "Cmcm", "property": "electric field gradients and quadrupole couplings", "method": {"name": "r²SCAN", "program": "dft", "known_error": "In our tests on 74 crystals, none a known magnet or with a U, 83 quadrupole couplings lay typically 10% from the measured ones, but small ones can be far off, and in four salts with nearly degenerate d orbitals Fe's Mössbauer splittings were mostly 1.6 to 3 times too large."}, "notes": ["The gradients are for atoms at rest. Vzz is the tensor's principal value of largest size. A coupling is the size of eQVzz/h, for the isotope's tabulated quadrupole moment Q (Stone, IAEA, INDC(NDS)-0833, 2021). A site's number counts its element's sites in the structure's order.", "Spin–orbit coupling is left out, which can move the gradients at and beside Tl and Np. In our tests it moved some heavy elements' by next to nothing, and Bi's in Bi₂Se₃ by over half.", "We haven't compared a gradient at Tl with measurement, so the known error doesn't cover it.", "The gradients are those of the magnetic state, whose order, uneven filling of the orbitals or slight distortion can give a site a gradient or an asymmetry that the structure's symmetry forbids. Where it makes a site's atoms differ, the largest is given. An NQR line leaves out the hyperfine field of that order, which would split it.", "The remaining notes are on the crystal's structure and ground state.", "A partly filled 5f shell has several states in r²SCAN, and a calculation can end in one that is up to 0.1 eV per atom above the lowest, with another gap and another ranking of the magnetic orders.", "The ground state's moments on neptunium are the spins alone, without the orbital moments that spin–orbit coupling brings. The real moments on neptunium, and their order, may be quite different, or they may vanish.", "r²SCAN puts the filled 5f levels of neptunium too high and the empty ones too low, so the real gap may be much wider than r²SCAN's. The ground state leaves out spin–orbit coupling, which may narrow or close its gap.", "r²SCAN can choose the wrong magnetic order, or give one to a crystal that really has none."], "caution": "Some of these results are doubtful; see the notes after them.", "values": {"sites": {"Tl": {"Vzz_1e21_V_per_m2": 3.54, "asymmetry": 0.61}, "Cu": {"Vzz_1e21_V_per_m2": 0.81, "asymmetry": 0.57, "Vzz_axis": "along b", "isotope": "63Cu", "quadrupole_coupling_size_MHz": 4.29, "highest_NQR_line_MHz": 2.26}, "Np": {"Vzz_1e21_V_per_m2": null}, "S1": {"Vzz_1e21_V_per_m2": 4.64, "asymmetry": 0.71, "isotope": "33S", "quadrupole_coupling_size_MHz": 7.79, "highest_NQR_line_MHz": 4.21}, "S2": {"Vzz_1e21_V_per_m2": 4.49, "asymmetry": 0.14, "isotope": "33S", "quadrupole_coupling_size_MHz": 7.54, "highest_NQR_line_MHz": 3.78}}}, "structure": {"cell": {"a": 3.972, "b": 14.016, "c": 10.319}, "sites": [["Tl", "4c", 0, 0.2558, 0.25], ["Cu", "4c", 0, 0.5353, 0.25], ["Np", "4a", 0, 0, 0], ["S", "4c", 0, 0.9413, 0.25], ["S", "8f", 0, 0.3769, 0.5627]], "relaxed_in": "r²SCAN", "starting_structure": "a calculated one from the Open Quantum Materials Database"}, "ground_state": {"method": "r²SCAN", "program": "dft", "energy_above_hull_meV_per_atom": 0, "magnetic_order": "ferromagnetic", "kind_of_order_is_decided_in_this_method": false}, "notes_on_the_results": {"notes": ["In 10²¹ V/m², Vzz comes out as +13.9 (asymmetry 0.83) at Np. That isn't given as a value, since the f shell may be partly filled, and this calculation can't be relied on for which of its orbitals are filled.", "By Löwdin's projections, Cu's d orbitals hold 9.71 electrons, and dxy + dx²−y² − (dxz + dyz)/2 − dz² is −0.03, with z along the axis of Vzz. These counts move charge from anions to cations, so they compare only between sites with like neighbours, and to about 0.03 electron. A positive imbalance makes Vzz more positive, but uneven p orbitals, which aren't counted, often outweigh it.", "Where the asymmetry is near 1, Vzz's sign and axis say little.", "The remaining notes are on the crystal's structure and ground state.", "The magnetic order is undecided, since the lowest states are too close to rank with confidence.", "The magnetic order is in doubt, since the runs that ranked the orders may have filled the orbitals differently."]}, "run_times": {"this_property": ["r²SCAN single point with electric field gradients (12 atoms, 144 k-points, spin-polarised): 1.9 min on 16 vCPUs (Intel Xeon).", "r²SCAN single point (12 atoms, 144 k-points, spin-polarised): 78 s on 16 vCPUs (AMD EPYC).", "Together these used 51 vCPU-minutes."]}}